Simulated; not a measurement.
{"formula": "Rb3PrPm2S6", "space_group": "C2/m", "property": "band gap", "method": {"name": "HSE06, without phonons or spin–orbit coupling", "program": "our DFT code", "known_error": "In our tests on six semiconductors with 4f electrons in the core, HSE06's gap was narrower than the measured one, mostly an edge of absorption, by 0.35 eV on average and by up to 0.6."}, "notes": ["HSE06's band edges were sought on its k-mesh, at points where the ground state's bands lie at or near their edges, and where its own levels pointed to a narrower gap. So a place that symmetry doesn't fix is usually taken from those bands, and is only rough.", "Real 4f levels can lie within the gap, and absorb light below it.", "Coordinates of k are in the reciprocal axes of the conventional cell.", "The remaining notes are on the crystal's structure and ground state.", "Pr and Pm are calculated as trivalent, with their 4f electrons held in the core, so those moments and levels are left out. Their PAW files are pslibrary's, regenerated with an added f projector that was set by agreement with VASP."], "values": {"band_gap_eV": 3.13, "gap_type": "indirect", "valence_top_at": "Γ", "conduction_bottom_at": "zone-boundary point k = (0, 1, 0)", "least_direct_gap_eV": 3.43, "least_direct_gap_at": "near k = (0.5, 0.39, −0.47)"}, "structure": {"cell": {"a": 7.246, "b": 12.552, "c": 8.003, "beta": 107.57}, "sites": [["Rb", "2a", 0, 0, 0], ["Rb", "4g", 0, 0.3338, 0], ["Pr", "2d", 0, 0.5, 0.5], ["Pm", "4h", 0, 0.1666, 0.5], ["S", "4i", 0.2295, 0, 0.6998], ["S", "8j", 0.2351, 0.3315, 0.6997]], "relaxed_in": "r²SCAN+rVV10", "starting_structure": "a calculated one from the Alexandria database"}, "ground_state": {"method": "r²SCAN+rVV10", "program": "our DFT code", "energy_above_hull_meV_per_atom": 1, "band_gap_eV": 2.53, "magnetic_order_without_4f_moments": "none"}, "run_times": {"this_property": ["Our DFT code, HSE06 single point with band energies (12 atoms, 30 k-points, bands at 6 k-points): 4.2 min on 16 vCPUs (Intel Xeon)."]}}